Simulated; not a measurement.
{"formula": "NaScS2", "space_group": "R-3m", "property": "Seebeck coefficient against doping and temperature", "of": {"carriers": "holes"}, "method": {"name": "Boltzmann equation at a constant relaxation time, on r²SCAN's bands with spin–orbit coupling", "program": "The DFT code and BoltzTraP2 26.3.1", "known_error": "In our only tests with gaps over 1 eV in r²SCAN, on three oxides and TiCoSb, whose gaps reach 2.2 eV, it fell short of all 14 measured coefficients, typically by a third."}, "notes": ["BoltzTraP2 interpolated the bands from 249 k-points that symmetry leaves distinct, and misses further points near the edges by about 1 meV.", "Each mass is that of one parabolic band with as many holes and the same conductivity or Seebeck coefficient.", "The values without an axis are for grains of all orientations side by side.", "While one sign of carrier conducts, the coefficient depends on how the relaxation time changes with energy, and not on its length. The second set of values has scattering in proportion to the density of states, which in doped crystals missed measurements by more, nearly always falling short, and sometimes had the wrong sign.", "The highest power factor is sought among the dopings of 10¹⁷ to 10²¹ per cm³ that give the coefficient the carriers' own sign, and leave the Fermi level within 0.5 eV of the gap.", "Doping only moves the Fermi level in the static crystal's bands, which is crude at 10²¹ per cm³. Phonon drag and polarons are left out, and whether the crystal can be so doped or so heated isn't calculated.", "The remaining notes are on the crystal's structure and ground state.", "The gap in r²SCAN is typically 20 to 30% too narrow, by our tests."], "structure": {"cell": {"a": 3.76, "c": 19.697}, "sites": [["Na", "3a", 0, 0, 0], ["Sc", "3b", 0, 0, 0.5], ["S", "6c", 0, 0, 0.2391]], "relaxed_in": "r²SCAN", "starting_structure": "a calculated one from the Materials Project"}, "values": {"net_doping_per_cm3": [1e+18, 1e+19, 1e+20, 1e+21], "seebeck_coefficient_microvolt_per_K": {"300 K": [526, 334, 172, 47], "600 K": [646, 448, 258, 96], "900 K": [704, 506, 311, 137]}, "seebeck_coefficient_with_scattering_by_density_of_states_microvolt_per_K": {"300 K": [426, 235, 94, 22], "600 K": [556, 360, 182, 49], "900 K": [626, 428, 238, 79]}, "seebeck_coefficient_by_axis_microvolt_per_K": {"a": {"300 K": [528, 335, 173, 45], "600 K": [645, 448, 257, 90], "900 K": [700, 502, 307, 129]}, "c": {"300 K": [500, 305, 132, 117], "600 K": [652, 456, 278, 212], "900 K": [786, 589, 400, 239]}}, "conductivity_over_relaxation_time_1e18_per_ohm_m_s": {"300 K": [0.036, 0.35, 3.3, 29], "600 K": [0.032, 0.32, 3.1, 27], "900 K": [0.029, 0.29, 2.8, 25]}, "conductivity_over_relaxation_time_by_axis_1e18_per_ohm_m_s": {"a": {"300 K": [0.051, 0.5, 4.8, 43], "600 K": [0.046, 0.46, 4.5, 39], "900 K": [0.041, 0.41, 4.1, 35]}, "c": {"300 K": [0.0051, 0.05, 0.41, 2.2], "600 K": [0.0037, 0.037, 0.35, 3.9], "900 K": [0.0042, 0.042, 0.42, 5.4]}}, "fermi_level_below_the_valence_band_top_eV": {"300 K": [-0.09, -0.02, 0.05, 0.22], "600 K": [-0.24, -0.12, 0.01, 0.2], "900 K": [-0.43, -0.25, -0.06, 0.18]}, "conductivity_mass_in_electron_masses": {"300 K": [0.79, 0.8, 0.85, 0.97], "600 K": [0.89, 0.89, 0.91, 1.0], "900 K": [0.97, 0.98, 0.99, 1.1]}, "seebeck_mass_in_electron_masses": {"300 K": [1.3, 1.3, 1.6, 1.6], "600 K": [1.6, 1.6, 1.7, 1.7], "900 K": [1.7, 1.7, 1.7, 1.8]}, "highest_power_factor_over_relaxation_time_1e10_W_per_m_K2_s": {"300 K": 11, "600 K": 28, "900 K": 47}, "doping_at_that_power_factor_per_cm3": {"300 K": 3e+20, "600 K": 4e+20, "900 K": 9e+20}, "seebeck_coefficient_at_that_power_factor_microvolt_per_K": {"300 K": 115, "600 K": 149, "900 K": 147}, "gap_of_these_bands_eV": 2.03}, "ground_state": {"method": "r²SCAN", "program": "dft", "energy_above_hull_meV_per_atom": 0, "magnetic_order": "none"}, "notes_on_the_results": {"notes": ["The bands have a gap of 2.03 eV, against a gap of 2.06 eV without spin–orbit coupling.", "Within 0.3 eV of their top, the valence bands have maxima at Γ (one valley) and at Γ (one valley, 0.06 eV lower)."]}, "run_times": {"this_property": ["r²SCAN+SOC single point with band energies, 2 runs (4 atoms, 108 k-points): 14 s (bands at 58 k-points) and 14 s (bands at 70 k-points) on 4 vCPUs (Intel Xeon).", "r²SCAN+SOC single point with band energies (4 atoms, 108 k-points, bands at 161 k-points): 17 s on 16 vCPUs (Intel Xeon).", "BoltzTraP2, band interpolation and Boltzmann transport (4 atoms, 6 bands, 249 irreducible k-points): 7 s on 4 vCPUs (AMD EPYC).", "BoltzTraP2, band interpolation and search for valleys (4 atoms, 6 bands, 249 irreducible k-points): 5 s on 4 vCPUs (AMD EPYC).", "Together these used 7.2 vCPU-minutes."]}}